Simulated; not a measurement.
{"formula": "BaCaRu2Si2", "space_group": "P4mm", "property": "band gap", "method": {"name": "HSE06, without phonons or spin–orbit coupling", "program": "dft", "known_error": "In our tests HSE06 closed several narrow gaps, of up to 0.3 eV, and an optical one of 0.75 eV. A zero can also be false where the real crystal has a lower symmetry."}, "structure": {"cell": {"a": 4.281, "c": 7.671}, "sites": [["Ba", "1a", 0, 0, 0], ["Ca", "1b", 0.5, 0.5, 0.3879], ["Ru", "2c", 0.5, 0, 0.6598], ["Si", "1a", 0, 0, 0.5241], ["Si", "1b", 0.5, 0.5, 0.8011]], "relaxed_in": "r²SCAN", "starting_structure": "a calculated one from the Open Quantum Materials Database"}, "values": {"band_gap_eV": 0.0}, "ground_state": {"method": "r²SCAN", "program": "dft", "energy_above_hull_meV_per_atom": 23, "band_gap_eV": 0.0, "magnetic_order": "none"}, "run_times": {"this_property": ["HSE06 single point with band energies (6 atoms, 128 k-points, bands at 4 k-points): 23 s on 16 vCPUs (AMD EPYC)."]}}